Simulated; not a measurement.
{"formula": "Sc2InSn2", "space_group": "P4/mbm", "property": "electric field gradients and quadrupole couplings", "method": {"name": "r²SCAN", "program": "dft", "known_error": "In our tests on 74 crystals, 83 quadrupole couplings of various elements lay typically 10% from the measured ones, and within 25% four times in five, though small ones can be far off."}, "notes": ["The gradients are for atoms at rest. Vzz is the tensor's principal value of largest size. A coupling is the size of eQVzz/h, for the isotope's tabulated quadrupole moment Q (Stone, IAEA, INDC(NDS)-0833, 2021).", "Spin–orbit coupling is left out, which can move the gradients at and beside In and Sn. In our tests it moved some heavy elements' by next to nothing, and Bi's in Bi₂Se₃ by over half."], "caution": "Some of these results are doubtful; see the notes after them.", "values": {"sites": {"Sc": {"Vzz_1e21_V_per_m2": 2.62, "asymmetry": 0.18, "isotope": "45Sc", "quadrupole_coupling_size_MHz": 13.9, "highest_NQR_line_MHz": 2.97}, "In": {"Vzz_1e21_V_per_m2": -3.25, "asymmetry": 0.0, "Vzz_axis": "along c", "isotope": "115In", "quadrupole_coupling_size_MHz": 60.6, "highest_NQR_line_MHz": 10.1}, "Sn": {"Vzz_1e21_V_per_m2": -16.7, "asymmetry": 0.1}}}, "structure": {"cell": {"a": 7.584, "c": 4.149}, "sites": [["Sc", "4g", 0.1718, 0.6718, 0], ["In", "2b", 0, 0, 0.5], ["Sn", "4h", 0.3669, 0.8669, 0.5]], "relaxed_in": "r²SCAN", "starting_structure": "a guess, made by putting other elements into a known structure and scaling its cell"}, "ground_state": {"method": "r²SCAN", "program": "dft", "energy_above_hull_meV_per_atom": 137, "magnetic_order": "none"}, "notes_on_the_results": {"notes": ["By Löwdin's projections, In's p orbital along the axis of Vzz holds 0.89 electrons, and the two across it 0.68 each on average. These counts move charge from anions to cations, so they compare only between sites with like neighbours, and to about 0.03 electron. In our tests such counts followed large changes of a gradient, but not always those of about 10%.", "At Sc and Sn, a coarser mesh of k-points may change the gradient by up to a quarter, or by 0.04 × 10²¹ V/m² where it is small."]}, "run_times": {"this_property": ["r²SCAN single point with electric field gradients, 2 runs (10 atoms): 9 s (784 k-points) and 15 s (1,664 k-points) on 16 vCPUs (AMD EPYC).", "r²SCAN single point (10 atoms, 384 k-points): 29 s on 4 vCPUs (AMD EPYC).", "Together these used 8.3 vCPU-minutes."]}}